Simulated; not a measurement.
{"formula": "Y4Sc3", "space_group": "C2/m", "property": "magnetic ground state among collinear orders", "method": {"name": "r²SCAN", "program": "dft", "known_error": "On metals with no moment on V to Ni or in an f shell in our tests, it told rightly whether a magnet has a net moment or is an antiferromagnet in 4 of 7, gave moments to 7 of 18 that have no magnetic order, and made weak magnets' moments several times too large. Its competing phases and elements may have used any of our builds. Put on one zero, their energies agreed within 0.13 meV per atom in nine of ten, but about one magnetic run in fifty ended in another state."}, "notes": ["The moments are spins alone, and a site's is that within a sphere whose radius is about 0.4 of its atom's shortest bond.", "A label such as Y2 counts that element's sites, in the structure's order.", "r²SCAN can give a metal moments that are too large, or that the real one lacks, and can choose the wrong order."], "caution": "Some of these results are doubtful; see the notes after them.", "structure": {"cell": {"a": 11.135, "b": 5.104, "c": 7.377, "beta": 94.93}, "sites": [["Y", "4i", 0.1452, 0, 0.4246], ["Y", "4i", 0.4317, 0, 0.2754], ["Sc", "2a", 0, 0, 0], ["Sc", "4i", 0.2814, 0, 0.8604]], "relaxed_in": "r²SCAN", "starting_structure": "a calculated one from the Alexandria database"}, "values": {"magnetic_order": "antiferromagnetic", "kind_of_order_is_decided_in_this_method": true, "net_moment_μB_per_formula_unit": 0.0, "site_moments_μB": {"Y2": [0.08, -0.08], "Sc1": [0.69, -0.69], "Sc2": [0.49, -0.49]}, "list_of_orders": [{"order": "the ground state's order (spins opposed in all of the Sc1–Sc2 pairs at 3.38 Å)", "energy_meV_per_magnetic_atom": -41}, {"order": "parallel spins (0.3 μB on only 3/4 of the Y and 0.3 to 0.7 μB on only 2/3 of the Sc)", "energy_meV_per_magnetic_atom": -0.1}, {"order": "parallel spins (0.3 μB on only half of the Y)", "energy_meV_per_magnetic_atom": 0}]}, "ground_state": {"method": "r²SCAN", "program": "dft", "energy_above_hull_meV_per_atom": 96}, "notes_on_the_results": {"notes": ["By their coarse meshes of k-points, the list's energies can be several meV off.", "Spins are opposed in all of the Sc1–Sc2 pairs at 3.38 Å and in all of the Sc2–Sc2 pairs at 3.39 Å. The spins form alternating (1 0 −2) layers, 1.8 Å apart.", "This is the lowest state found from 36 collinear starts. The list's distances and energies, per Sc, are from rougher runs with fewer k-points, on one structure close to the final one. With the two compared states relaxed and with the full k-points, this state lies 28 meV per Sc below parallel spins. The list leaves out further states, from +12.9 up."]}}